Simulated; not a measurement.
{"property": "adsorption energy", "adsorbate": "HfBr4", "adsorbate_name": "hafnium tetrabromide", "adsorbate_formula": "Br4Hf", "surface": "bare Cu₂O(111)", "series": ["Adsorption of compounds of Hf on bare Cu₂O(111), changing the ligands", "Adsorption of HfBr4 on bare oxides, changing the oxide"], "definition": "The energy of the slab with one adsorbate, less those of the relaxed clean slab and the free adsorbate, so that a negative one means binding. It has no zero-point, thermal or spin–orbit term.", "method": "Plane-wave PAW DFT, with a dipole correction and Gaussian smearing of 0.01 eV, extrapolated to none. r²SCAN+rVV10 relaxed the slabs at a cutoff of 570 eV with the Γ point. rev-vdW-DF2, RPBE-D3 and HSE06-D3 are self-consistent single points on those structures, at 510 eV. D3 is the dftd3 library's, with zero damping for RPBE and Becke–Johnson damping for HSE06. The free adsorbate is in a box, at Γ. The DFT code's cutoffs are the middle of a smooth edge, and its single points have its search for lower electronic states. The slab's runs have no spin, and that with the adsorbate was tested for a magnetic state. This state may have a partly filled band, so it and the clean slab also had single points with a Γ-centred 3×3 mesh. Those raise its energy in r²SCAN+rVV10 by 0.09 eV (2% of the first value), and give the values here. The structures were relaxed on the first mesh, from which the levels, moments and other properties come too. The lowest few structures were ranked again on the denser mesh, which gives the other relaxed structures' energies.", "slab": "The slab was cut from the bulk crystal, with 4 trilayers, of which the lowest 2 are held. Its back is bare and relaxed. Its cell has 32 O and 64 Cu, and one adsorbate on one side, which is 0.81 per nm².", "search": "The learned potential PET-MAD with D3 and another learned potential proposed poses from 208 starts and 48 further moves. DFT took a few steps in 10 trials, and went on to relax 2. The search was for the whole molecule, and didn't look for its reactions, whose products may lie much lower. Starts were put in contact, so a barrier may lie between the gas and a structure here.", "known_errors": "Against 25 measured energies of small molecules on bare MgO, TiO₂ and ZnO, r²SCAN+rVV10 passed our check. It missed them by 0.12 eV on average (20% of their mean), always binding too strongly, and changes between like cases by 0.08 eV (23%). The other methods' errors in the energies were 9% in rev-vdW-DF2, 17% in RPBE-D3, 24% in HSE06-D3 and 19% in ωB97M-V. None of those adsorbates had Br or Hf, so this case counts as unchecked. In 76 adsorptions of molecules on silicon and, less often, its oxide and nitride, mostly weak ones, the mean differences from our values corrected to CCSD(T) were 8% (0.05 eV) for r²SCAN+rVV10, 10% for rev-vdW-DF2, 12% for ωB97M-V, 15% for RPBE-D3 and 17% for HSE06-D3. In 70 random cases, two searches that were at least as thorough as this one differed by over 0.05 eV in five (by up to 1.2 eV, or about 50%), and in a sixth only one of them found a minimum with the molecule whole. So a lower structure is missed in a few per cent or more. In 25 cases, 1.3 to 2 times the area moved the energy by 0.02 eV on average (1%), and 0.19 at most. In 27 cases on nine crystalline faces, a slab half as thick again moved it by 0.01 eV on average (1%) and 0.08 at most, but on rutile TiO₂(110) the thickness moved it by up to 0.3 eV (12%).", "notes": ["This is the stoichiometric face, whose singly bonded Cu have sunk sideways, 1.6 Å from their sites, and move easily. A face without them may be more stable, and wasn't tried.", "The energies here count from a higher, metastable form."], "doubts": ["Some of these results are doubtful; see the notes after them."], "adsorption_energy_eV": {"r²SCAN+rVV10": -4.45, "rev-vdW-DF2": -3.87, "RPBE-D3": -4.04, "HSE06-D3": null}, "why_null": {"HSE06-D3": "It was run only on the first mesh, which is too coarse for this state."}, "agreement": "The 3 functionals agree on the sign. They span 0.58 eV, or 13% of r²SCAN+rVV10's value.", "energy_from_the_free_adsorbate_on_the_first_mesh_which_is_too_coarse_eV": {"r²SCAN+rVV10": -4.53, "rev-vdW-DF2": -3.94, "RPBE-D3": -4.11, "HSE06-D3": -4.08}, "in_r²SCAN+rVV10": {"geometry": {"about": "A bond here is a distance within 0.4 Å of the sum of two covalent radii, or 0.3 Å with H.", "binding": "Its Hf is bonded to 2 O of the surface; 3 of its Br are each bonded to 1 Cu of the surface. Within the slab 2 Cu–O bonds opened and 1 Cu–O bond formed.", "bonds_to_the_surface": {"adsorbate Hf (which had bonds to 4 Br) to surface O (which had bonds to 4 Cu)": {"ang": [1.87], "bond_index_ICOBI": [1.27]}, "adsorbate Hf (which had bonds to 4 Br) to surface O (which had bonds to 3 Cu)": {"ang": [2.07], "bond_index_ICOBI": [0.66]}, "adsorbate Br (which had bonds to 1 Hf) to surface Cu (which had bonds to 1 O)": {"ang": [2.26, 2.28, 2.31], "bond_index_ICOBI": [0.45, 0.4, 0.39]}}, "height_of_its_lowest_Br_over_the_outermost_O_ang": 1.84, "its_most_changed_bonds_free_and_adsorbed_ang": {"Br–Hf": [[2.446, 3.053], [2.446, 2.77], [2.446, 2.757], [2.446, 2.515]]}, "largest_move_in_the_slab_but_for_H_ang": {"O": 2.52}, "shortest_distance_to_its_periodic_images_ang": 6.51}, "parts_of_the_energy_on_the_first_mesh_eV": {"straining_the_slab": 3.93, "straining_the_adsorbate": 3.8, "joining_the_two_in_those_shapes": -12.26}, "rVV10's_term_within_the_whole_eV": -0.69, "bader_charges_e": {"net_on_the_adsorbate's_atoms": 0.24, "at_its_closest_bonds_before_and_after": {"surface O (which had bonds to 4 Cu)": [-1.14, -1.15], "adsorbate Hf (which had bonds to 4 Br)": [2.22, 2.43], "surface O (which had bonds to 3 Cu)": [-1.08, -1.24], "adsorbate Br (which had bonds to 1 Hf)": [-0.56, -0.53]}}, "dipole_of_the_free_adsorbate_debye": 0.0, "shift_of_the_vacuum_level_on_adsorption_eV": 0.93, "vibrations": {"about": "Harmonic and unscaled. The slab is fixed but for atoms bonded to the adsorbate (unless 6.5 or more times as heavy as their partner), so some modes are partly the slab's. The zero-point change is with all of it fixed. The adsorbed list has only modes with over 12% of their kinetic energy on the adsorbate, so it may lack the Hf–O and Br–Cu stretching against the surface, in which mostly the slab's lighter atom moves. Modes against the surface are rough, and those under 100 cm⁻¹ aren't listed.", "free_per_cm": [277, 275, 275, 234], "adsorbed_per_cm": [316, 298, 285, 243, 217, 151, 142, 137, 132, 123, 112], "change_of_zero_point_energy_on_adsorption_eV": 0.03}, "other_relaxed_structures": [{"binding": "Its Hf is bonded to 2 O of the surface; 3 of its Br are each bonded to 1 Cu of the surface. Within the slab 1 Cu–O bond opened.", "closest_bonds": ["adsorbate Hf (which had bonds to 4 Br) to surface O (which had bonds to 4 Cu), 1.96 Å", "adsorbate Hf (which had bonds to 4 Br) to surface O (which had bonds to 3 Cu), 2.03 Å"], "energy_from_the_same_zero_eV": -4.32}], "structure": {"about": "In Å, from the slab's nearest atom, with z along the outward normal.", "cell_ang": [[11.965, 0.0, 0.0], [-5.982, 10.362, 0.0], [0.0, 0.0, 30.0]], "adsorbate": ["Hf 0.33 -1.82 0.23", "Br 0.51 -2.28 2.69", "Br 3.06 -1.40 0.13", "Br 0.49 -4.87 0.09", "Br -2.42 -2.06 0.15"], "nearest_atoms_of_the_slab": ["O 0.00 0.00 0.00", "O 0.54 -2.17 -1.80", "Cu 0.53 -5.59 -2.05", "Cu 3.33 -0.92 -2.08", "Cu -2.50 -1.18 -1.98", "Cu 0.73 -0.19 -2.18", "Cu -0.84 -3.32 -2.36", "Cu 1.96 -3.31 -2.28", "Cu -3.94 -3.50 -2.27", "Cu -1.01 1.16 -0.91", "O -2.35 -4.43 -2.45", "O -5.42 -2.68 -1.66", "Cu 5.07 -3.50 -2.27", "Cu -2.20 -6.25 -2.20", "Cu -5.20 -0.98 -2.22", "Cu 1.14 0.71 -4.27", "Cu 2.41 1.52 -2.41"]}}, "orbital_levels_from_the_vacuum_eV": {"about": "A thin slab's edges differ from a thick crystal's, and may be those of either face. An empty level within 1.2 eV of the vacuum is left out.", "r²SCAN+rVV10": {"clean_slab_over_the_whole_zone": {"highest_filled": -5.16, "lowest_empty": -4.29}, "free_adsorbate": {"highest_filled": -7.93, "lowest_empty": -2.91}, "with_the_adsorbate_on_the_mesh": {"highest_filled": -6.08, "lowest_empty": -6.01, "shares_of_those_on_the_adsorbate": [0.0, 0.02]}}, "HSE06": {"clean_slab_over_the_whole_zone": {"highest_filled": -5.8, "lowest_empty": -3.76}, "free_adsorbate": {"highest_filled": -8.45, "lowest_empty": -2.64}, "with_the_adsorbate_on_the_mesh": {"highest_filled": -6.77, "lowest_empty": -6.4, "shares_of_those_on_the_adsorbate": [0.01, 0.02]}}}, "notes_on_the_results": {"doubts": ["In HSE06, the DFT code gave the warning gap_may_close for the slab with the adsorbate.", "It counts as whole, but has 1 Br–Hf bond stretched by over 18%, and so has gone part of the way to a reaction.", "With the adsorbate the slab has little or no gap in r²SCAN+rVV10, so the energy may depend more than usual on the cell, the mesh and the functional."]}, "runs_below": "They are those on the slab with its adsorbate, and any that ran out of memory. The references' had like inputs, and are left out with their warnings. The first steps were stopped after six on purpose, which the DFT code can call a failure.", "run_times": ["relaxations with a learned potential, and not DFT (101 atoms): 30 s on one shared H100.", "search for poses with the learned potential PET-MAD-S 1.6.0 and D3 (101 atoms): 974 s on 16 vCPUs (AMD EPYC).", "r²SCAN+rVV10 first steps from several poses in the DFT code, 3 runs (101 atoms): 311 to 1,376 s each on 8 vCPUs (AMD EPYC, Intel Xeon).", "r²SCAN+rVV10 relaxation, 2 runs (101 atoms): 126 to 234 s each on 8 vCPUs (Intel Xeon).", "r²SCAN+rVV10 forces at displaced structures, for vibrations, in the DFT code (101 atoms): 2,117 s on 8 vCPUs (AMD EPYC).", "r²SCAN+rVV10 single point, 2 runs (101 atoms): 1,280 to 1,647 s each on 8 vCPUs (AMD EPYC, Intel Xeon).", "rev-vdW-DF2 and RPBE single points (101 atoms): 52 s on 8 vCPUs (AMD EPYC).", "HSE06 single point (101 atoms): 832 s on 8 vCPUs (AMD EPYC).", "r²SCAN+rVV10 single point, 2 runs (101 atoms): 384 to 896 s each on 16 vCPUs (AMD EPYC, Intel Xeon).", "rev-vdW-DF2 single point (101 atoms): 243 s on 16 vCPUs (Intel Xeon).", "RPBE single point (101 atoms): 103 s on 16 vCPUs (AMD EPYC)."]}